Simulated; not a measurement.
{"material": "A free film of β (C2/m) Ga2O3 with (010) faces, 10 layers of cations thick, at its crystal's own lattice, with 3 × (HCl taken up) on each face of the cell", "series": ["A free film of β (C2/m) Ga2O3 with (010) faces, 10 layers of cations thick, at its crystal's own lattice, with both faces ended alike. What changes is the ending."], "method": "Plane-wave PAW DFT in VASP 6.6.1, with static nuclei and a 600 eV cutoff, on a neutral periodic film of Ga40O60Cl6H6 with 14 Å of vacuum and a dipole correction. It was cut from the crystal's r²SCAN+rVV10 structure (indexed on a cell of 12.246, 3.042 and 5.813 Å at 90.0°, 103.8° and 90.0°), with a face of 5.813 × 12.242 Å at 76.3°. Energies are on a 3×1 k-mesh that is shifted off Γ. There is no vibrational energy, substrate or electrode. The learned potential PET-MAD, with an electrostatic term of ours, relaxed 1716 arrangements of a face on 4 cuts of the crystal, with the inside held, and then 111 whole films. With its steps, r²SCAN+rVV10 relaxed 7 structures, and this is the lowest that keeps the phase. The others ended +0.00, +0.00, +0.21, +0.24, +0.25 and +0.41 eV from it. No larger cell was searched, and no other phase unless the film fell into it. Every atom was free, with no symmetry. The other functionals' values are single points on that structure and on its crystal's. By our own marks, a film keeps its phase if at most a twentieth of its middle layers' bonds break, as few are new, and as vectors they lie within 0.35 Å of the crystal's on average. A bond that moves by over 1.2 Å counts as broken.", "known_errors": ["We have no measured energy for this sort of ending.", "The crystals' ionisation energies in HSE06, one-shot or self-consistent, against 9 from photoemission on oxides and GaN: 7% off on average (our mark is 10%), and 3 are too large in size; the changes between them are 71% off (mark 50%), and 24 of 27 go the right way. This missed our marks.", "A search with twice the effort, from another seed, found a lower form, by over 0.02 J/m², in 3 of 34 films with an ending or moved ions that keep their phase. The largest gain was 0.09 J/m², or 8% of their mean surface energy.", "The records give the forms so found, but a film with no such start may have missed as much.", "With hydrogen on the faces, the levels depend on which of several nearly tied arrangements is lowest. In 33 of our first 94 watered films with several forms, those within 0.1 eV of each other differed by over 0.5 eV in the vacuum's step, and by up to 1.9 eV, or 30% of an ionisation energy.", "In PBEsol, Quantum ESPRESSO's energies for each area differ from VASP's by 1.1% on average, in 82 of our bare films.", "On average over the 11 of our bare Ga2O3 films that had both, one-shot HSE06 differs from self-consistent HSE06 by 0.3% in the energy for each area, +0.09 eV (+1.2%) in the ionisation energy and +0.02 eV (+0.5%) in the gap."], "doubts": ["Some of these results are doubtful; see the notes after them."], "thickness_at_the_crystal's_density_nm": 1.52, "r²SCAN+rVV10_phase": "Of the 120 bonds that its middle has as cut, it has broken 0, and it has made 0 new. As vectors they lie 0.05 Å from the crystal's. The coordination there is 4.9. So it keeps its phase.", "energies": {"about": "The film's energy over that of its crystal and the gases, for the area of its two faces, so it's their mean. The cell takes up 6 HCl, as free molecules at 0 K.", "surface_energy_J_per_m2": {"r²SCAN+rVV10": 0.229, "r²SCAN": 0.11, "PBEsol": 0.052, "LDA": 0.053, "spread_as_percent_of_the_main_value": 77}, "the_compound's_usual_phase": "β (C2/m)", "the_film's_energy_over_that_phase's_crystal_and_the_gases_meV_per_cation": {"r²SCAN+rVV10": 49.5, "r²SCAN": 23.8, "PBEsol": 11.1, "LDA": 11.4}, "coverage": "4.34 × (HCl taken up) per nm²", "energy_of_the_change_from_the_bare_film_eV": {"for": "each (HCl taken up)", "r²SCAN+rVV10": -2.232, "r²SCAN": -2.039, "PBEsol": -1.884, "LDA": -2.251, "methods_agree_on_the_sign": "yes"}}, "r²SCAN+rVV10_stress": {"about": "The film's stress beyond its crystal's, as the mean of its two faces. It's positive where a face would shrink, and x is along the cell's first axis.", "surface_stress_N_per_m": {"xx": -1.44, "yy": -0.71, "xy": -0.39}}, "levels_eV": {"the_top's_vacuum_over_the_bottom's": {"r²SCAN+rVV10": 0.0, "r²SCAN": 0.0, "PBEsol": 0.0, "LDA": 0.0}}, "r²SCAN+rVV10_structure": {"about": "Coordinations are Hoppe's effective ones, with their weighted bond lengths. An anion's charge is Bader's, with its hydrogens'. A face's anions are those down to 1.2 Å under its outer layer of cations.", "space_group_within_0.05_A": "P-1", "its_cut_leaves_two_like_faces": true, "the_crystal": {"coordination": 4.9, "bond_A": 1.931, "bader_charge_e": 1.95, "anions": ["4 O on 3 cations at 1.89 Å, -1.30 e", "2 O on 4 cations at 2.01 Å, -1.30 e"]}, "layers_of_cations_from_the_top": {"coordination": [4.2, 4.7, 4.9, 4.9, 4.9, 4.9, 4.9, 4.9, 4.7, 4.2], "bond_A": [1.938, 1.934, 1.928, 1.929, 1.929, 1.929, 1.929, 1.928, 1.934, 1.938], "bader_charge_e": [1.89, 1.92, 1.96, 1.95, 1.96, 1.96, 1.95, 1.96, 1.92, 1.89]}, "each_face's_anions_and_any_foreign_ones_inside": {"top": ["3 Cl on 1 cation at 2.16 Å, -0.59 e", "1 O on 2 cations at 1.78 Å, -1.23 e", "4 O on 3 cations at 1.90 Å, -1.28 e", "1 O on 4 cations at 1.99 Å, -1.31 e", "3 OH on 2 cations at 1.94 Å, -0.64 e"], "bottom": ["3 Cl on 1 cation at 2.16 Å, -0.59 e", "1 O on 2 cations at 1.78 Å, -1.23 e", "4 O on 3 cations at 1.90 Å, -1.28 e", "1 O on 4 cations at 2.00 Å, -1.31 e", "3 OH on 2 cations at 1.94 Å, -0.64 e"]}, "cell_A": [[5.813, 0.0, 0.0], [2.898, 11.894, 0.0], [0.0, 0.0, 33.4]], "fractional_positions": {"Cl": "0.0059 0.9980 0.7899; 0.3896 0.2248 0.7641; 0.7353 0.4523 0.7477; 0.2690 0.5479 0.2523; 0.6134 0.7749 0.2359; 0.9992 0.0021 0.2101", "H": "0.0098 0.8036 0.7474; 0.9874 0.1923 0.7460; 0.4974 0.6659 0.7048; 0.5071 0.3332 0.2952; 0.0156 0.8075 0.2540; 0.9932 0.1962 0.2527", "O": "0.2018 0.5062 0.7283; 0.0453 0.8346 0.7222; 0.9437 0.1624 0.7210; 0.2430 0.0019 0.6852; 0.7574 0.9931 0.6846; 0.1226 0.3222 0.6814; 0.4171 0.6667 0.6794; 0.5625 0.3310 0.6792; 0.8745 0.6772 0.6787; 0.7634 0.4926 0.6396; 0.3939 0.1698 0.6367; 0.2385 0.5033 0.6364; 0.6051 0.8291 0.6359; 0.9351 0.1666 0.6341; 0.0673 0.8333 0.6333; 0.7408 0.0039 0.5920; 0.2605 0.9967 0.5918; 0.4508 0.6614 0.5915; 0.1132 0.3255 0.5911; 0.8902 0.6734 0.5905; 0.5586 0.3349 0.5899; 0.7637 0.4949 0.5465; 0.3897 0.1730 0.5454; 0.6116 0.8270 0.5454; 0.2413 0.5041 0.5452; 0.0590 0.8346 0.5449; 0.9428 0.1653 0.5448; 0.4464 0.6645 0.5005; 0.7409 0.0040 0.5001; 0.1125 0.3269 0.5000; 0.8903 0.6730 0.5000; 0.2621 0.9959 0.4999; 0.5565 0.3353 0.4995; 0.0598 0.8345 0.4552; 0.9443 0.1652 0.4551; 0.7615 0.4958 0.4548; 0.3916 0.1729 0.4546; 0.6129 0.8269 0.4546; 0.2391 0.5049 0.4535; 0.4441 0.6649 0.4100; 0.1130 0.3265 0.4095; 0.8894 0.6744 0.4088; 0.5524 0.3384 0.4085; 0.7425 0.0032 0.4082; 0.2624 0.9960 0.4080; 0.9361 0.1665 0.3668; 0.0676 0.8333 0.3659; 0.3984 0.1707 0.3641; 0.7645 0.4966 0.3636; 0.6090 0.8301 0.3633; 0.2394 0.5072 0.3604; 0.1292 0.3225 0.3212; 0.4399 0.6689 0.3208; 0.5866 0.3332 0.3206; 0.8798 0.6778 0.3186; 0.2457 0.0067 0.3154; 0.7602 0.9980 0.3148; 0.0592 0.8375 0.2790; 0.9574 0.1653 0.2778; 0.8028 0.4938 0.2717", "Ga": "0.9961 0.9991 0.7248; 0.3518 0.3624 0.7231; 0.8056 0.4031 0.6854; 0.1759 0.5871 0.6837; 0.1514 0.1612 0.6767; 0.8543 0.8331 0.6756; 0.7072 0.0853 0.6399; 0.2945 0.9140 0.6394; 0.6584 0.6560 0.6368; 0.3488 0.3416 0.6347; 0.7982 0.4094 0.5927; 0.2051 0.5908 0.5911; 0.1546 0.1577 0.5895; 0.8447 0.8419 0.5894; 0.7044 0.0901 0.5462; 0.2971 0.9099 0.5460; 0.6591 0.6575 0.5458; 0.3456 0.3419 0.5448; 0.7974 0.4090 0.5006; 0.8453 0.8416 0.5000; 0.1576 0.1583 0.5000; 0.2054 0.5909 0.4994; 0.6571 0.6580 0.4552; 0.3441 0.3424 0.4542; 0.7062 0.0900 0.4540; 0.2982 0.9097 0.4538; 0.1590 0.1579 0.4107; 0.8478 0.8422 0.4105; 0.7981 0.4091 0.4089; 0.2043 0.5905 0.4073; 0.6537 0.6583 0.3653; 0.3452 0.3438 0.3631; 0.7090 0.0858 0.3606; 0.2957 0.9146 0.3601; 0.1488 0.1667 0.3244; 0.8517 0.8386 0.3233; 0.8279 0.4127 0.3163; 0.1965 0.5968 0.3146; 0.6501 0.6374 0.2768; 0.0072 0.0008 0.2752"}}, "notes_on_the_results": {"doubts": ["It was cut through a plane of cations, which left at least one face grooved or stepped, with its outer plane only partly filled. Its layers here are equal groups of cations in order of their heights as cut, and one may span two planes. Its faces have since rearranged, and a cation has moved by 1.8 Å.", "The bare film that its change counts from lies on another cut of the crystal, so that change includes rearranging the film from one cut to the other."]}, "run_times": ["a crystal's r²SCAN+rVV10 relaxation in VASP, with steps from PET-MAD (10 atoms): 616 s on 16 vCPUs (AMD EPYC).", "a search of the faces with the learned potential PET-MAD, 12 runs (100 to 112 atoms): 266 to 1,573 s each on 16 vCPUs (AMD EPYC, Intel Xeon).", "a film's r²SCAN+rVV10 relaxation in VASP, with steps from PET-MAD, 16 runs (100 to 112 atoms): 1,239 to 3,186 s each on 32 vCPUs (AMD EPYC, Intel Xeon).", "relaxations with the learned potential PET-MAD, 6 runs (100 to 112 atoms): 29 to 71 s each on 8 vCPUs (AMD EPYC, Intel Xeon).", "a film's single points in VASP, in r²SCAN+rVV10, r²SCAN, PBEsol and the LDA, with Bader's charges by critic2, 2 runs (100 to 112 atoms): 3,242 to 5,905 s each on 32 vCPUs (AMD EPYC, Intel Xeon).", "a crystal's single points in VASP, in r²SCAN+rVV10, r²SCAN, PBEsol and the LDA, with Bader's charges by critic2 (10 atoms): 716 s on 8 vCPUs (AMD EPYC).", "a crystal's single points in VASP, in r²SCAN+rVV10, r²SCAN, PBEsol and the LDA, with Bader's charges by critic2 (10 atoms): 281 s on 16 vCPUs (Intel Xeon).", "a molecule's r²SCAN+rVV10 relaxation in VASP, and its single points in the other functionals (2 atoms): 239 s on 16 vCPUs (AMD EPYC).", "a crystal's one-shot HSE06 single point in VASP, after one in r²SCAN+rVV10, 2 runs (10 atoms): 464 to 1,780 s each on 16 vCPUs (AMD EPYC)."]}